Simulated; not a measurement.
{"formula": "Gd3AgSiS7", "space_group": "P6_3", "property": "relaxed structure and formation energy", "method": {"name": "r²SCAN", "program": "dft", "known_error": "On compounds other than oxides and halides in our tests, it missed measured formation enthalpies by 0.06 eV per atom and volumes by 1.6% on average. Its competing phases and elements may have used any of our builds. Put on one zero, their energies agreed within 0.13 meV per atom in nine of ten, but about one magnetic run in fifty ended in another state."}, "notes": ["A learned potential took the relaxation's first steps, and DFT finished it. No distortion of lower symmetry was looked for, except any that an order of spins or orbitals brings, so the crystal may be unstable against one.", "The hull is built from a list of measured and predicted phases of these elements, in the same method. Most of those were relaxed by a learned potential and then loosely by DFT, which in a few left the potential's cell as it was.", "In our tests the cohesive energies of 22 transition metals missed by 0.4 eV per atom on average, and a compound carries its elements' errors in proportion.", "A label such as S1 counts that element's sites, in the structure's order.", "Our list of phases has no other structure of this formula, so none was compared.", "The gap in r²SCAN is typically 20 to 30% too narrow, by our tests.", "r²SCAN can choose the wrong magnetic order, or give one to a crystal that really has none."], "caution": "Some of these results are doubtful; see the notes after them.", "structure": {"cell": {"a": 10.131, "c": 5.685}, "sites": [["Ag", "2a", 0, 0, 0], ["Gd", "6c", 0.1256, 0.3603, 0.4385], ["Si", "2b", "1/3", "2/3", 0.8472], ["S", "2b", "1/3", "2/3", 0.2166], ["S", "6c", 0.0955, 0.2711, 0.9594], ["S", "6c", 0.1123, 0.5884, 0.6991]], "relaxed_in": "r²SCAN", "before_relaxation": {"source": "a guess, made by putting other elements into another crystal's structure, and relaxing or resizing it with learned potentials", "space_group": "P6_3", "cell": {"a": 10.11, "c": 5.704}, "sites": [["Ag", "2a", 0, 0, 0], ["Gd", "6c", 0.1261, 0.3601, 0.4312], ["Si", "2b", "1/3", "2/3", 0.839], ["S", "2b", "1/3", "2/3", 0.2074], ["S", "6c", 0.097, 0.2719, 0.9554], ["S", "6c", 0.1119, 0.5882, 0.6903]]}}, "values": {"formation_energy_eV_per_atom": -1.704, "energy_above_hull_meV_per_atom": 0, "cohesive_energy_eV_per_atom": 5.06, "band_gap_eV": 2.05, "gap_is_direct": false, "least_direct_gap_eV": 2.24, "density_g_per_cm3": 5.47, "volume_Å3_per_atom": 21.06, "magnetic_order": "ferrimagnetic", "kind_of_order_is_decided_in_this_method": false, "net_moment_μB_per_formula_unit": 7.0, "dimensions_of_bonding": 3, "is_polar": true, "nearest_neighbours_Å": {"Si–S": 2.1, "Ag–S": 2.42, "Gd–S": 2.81}, "neighbours": {"Ag": "3 S at 2.42 Å, 2 Ag at 2.84 Å and 3 Gd at 3.23 Å [AgS₃ trigonal plane]", "Gd": "8 S at 2.81 to 3.07 Å and 1 Ag at 3.23 Å", "Si": "4 S (1 at 2.10 and 3 at 2.14 Å) [SiS₄ tetrahedron, angles 106 to 113°]", "S1": "1 Si at 2.10 Å and 3 Gd at 3.02 Å", "S2": "1 Ag at 2.42 Å and 4 Gd at 2.84 to 3.07 Å", "S3": "1 Si at 2.14 Å and 3 Gd (1 at 2.81, 1 at 2.92 and 1 at 3.03 Å)"}, "shortest_distances_of_other_pairs_Å": {"Gd–Si": 3.6}, "lowest_mixture_of_other_formulas": [{"formula": "Gd4Si3S12", "space_group": "P2_1/c", "share_of_atoms": 0.462, "formation_energy_eV_per_atom": -1.624, "structure_is_from": "the Materials Project"}, {"formula": "Gd2S3", "space_group": "Pnma", "share_of_atoms": 0.382, "formation_energy_eV_per_atom": -2.356, "structure_is_from": "the Materials Project"}, {"formula": "Ag8SiS6", "space_group": "Pna2_1", "share_of_atoms": 0.156, "formation_energy_eV_per_atom": -0.295, "structure_is_from": "the Materials Project"}], "energy_above_that_mixture_meV_per_atom": -8}, "notes_on_the_results": {"notes": ["Through its 3 S, Ag shares edges with 3 Gd, and corners with 6 Gd. Through its 8 S, Gd shares faces with 2 Gd, edges with 1 Ag, 4 Gd and 1 Si, and corners with 2 Ag, 6 Gd and 2 Si. Through its 4 S, Si shares edges with 3 Gd, and corners with 6 Gd.", "The formation energy is relative to fcc Ag, ferromagnetic hcp Gd, diamond Si and orthorhombic S₈.", "The relaxed crystal is itself among the listed phases, one built by analogy with a form of Sm₃AgSiS₇.", "The magnetic order is undecided, since the lowest states are too close to rank with confidence.", "The gap depends on the order: in r²SCAN and on the same k-points, another state, with opposed spins and no net moment, has a gap that is 0.06 eV wider.", "The band gap is indirect, from a point near k = (0, 0, 0.29) to a point near k = (0.33, 0.31, 0). Both edges of the gap belong to the majority spin. The least direct gap within one spin lies at a point near k = (0.25, 0.25, 0). Here k is in the reciprocal axes of the conventional cell."]}, "run_times": {"relaxation_and_ground_state": ["The learned potential PET-OMat, first guess at the structure, which DFT may not use (24 atoms): 6 s on 4 vCPUs (AMD EPYC).", "r²SCAN single point, 4 runs (24 atoms, spin-polarised): from 18 s (16 k-points, light settings) to 61 s (36 k-points) on 4 vCPUs (Intel Xeon), summing to 2.4 min.", "r²SCAN single point, 14 runs (spin-polarised): from 9 s (24 atoms, 16 k-points, light settings) to 3.5 min (48 atoms, 4×4×4 k-mesh) on 16 vCPUs, summing to 9.1 min.", "r²SCAN relaxation (24 atoms, 36 k-points, spin-polarised, 7 steps): 33 s on 16 vCPUs (Intel Xeon).", "r²SCAN single point with band energies, 2 runs (24 atoms, 128 k-points, spin-polarised): 1.7 min (bands at 34 k-points) and 1.8 min (bands at 50 k-points) on 16 vCPUs (Intel Xeon).", "Together these used 3.7 vCPU-hours."]}}